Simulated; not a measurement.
{"formula": "Fr4HgP2", "space_group": "R-3m", "property": "electric field gradients and quadrupole couplings", "method": {"name": "r²SCAN+rVV10", "program": "dft", "known_error": "These runs use's own PAW data, which differ from the ground state's."}, "notes": ["The gradients are for atoms at rest. Vzz is the tensor's principal value of largest size. A coupling is the size of eQVzz/h, for the isotope's tabulated quadrupole moment Q (Stone, IAEA, INDC(NDS)-0833, 2021). A site's number counts its element's sites in the structure's order.", "Spin–orbit coupling is left out, which can move the gradients at and beside Hg. In our tests it moved some heavy elements' by next to nothing, and Bi's in Bi₂Se₃ by over half.", "We haven't compared a gradient at Fr1, Fr2 and Hg with measurement, so the known error doesn't cover it.", "The remaining notes are on the crystal's structure and ground state.", "Nearly all the compounds of Fr from which the hull is built are copies of like elements' compounds, so a missing competing phase is likelier than usual.", "Without spin–orbit coupling, a narrow gap in r²SCAN+rVV10 of a compound of Sb, Te, Hg or Tl can be too wide as well as too narrow."], "values": {"sites": {"Fr1": {"Vzz_1e21_V_per_m2": 2.73, "asymmetry": 0.0}, "Fr2": {"Vzz_1e21_V_per_m2": 27.3, "asymmetry": 0.0}, "Hg": {"Vzz_1e21_V_per_m2": -77.5, "asymmetry": 0.0, "Vzz_axis": "along c (towards a neighbouring P)", "isotope": "201Hg", "quadrupole_coupling_size_MHz": 725, "highest_NQR_line_MHz": 362}, "P": {"Vzz_1e21_V_per_m2": 5.35, "asymmetry": 0.0}}}, "structure": {"cell": {"a": 6.241, "c": 28.419}, "sites": [["Fr", "6c", 0, 0, 0.2084], ["Fr", "6c", 0, 0, 0.3797], ["Hg", "3a", 0, 0, 0], ["P", "6c", 0, 0, 0.0842]], "relaxed_in": "r²SCAN+rVV10", "starting_structure": "a guess, made by putting other elements into another crystal's structure, with its cell estimated from like compounds, by learned potentials and a fit to DFT's volumes"}, "ground_state": {"method": "r²SCAN+rVV10", "program": "dft", "energy_above_hull_meV_per_atom": 0, "magnetic_order": "none"}, "run_times": {"this_property": ["r²SCAN+rVV10 single point with electric field gradients (7 atoms, 196 k-points): 19 s on 4 vCPUs (Intel Xeon)."]}}